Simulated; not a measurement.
{"title": "SiHCl* → SiCl* + H*, bridging neighbouring atoms of two dimers in one row (Si and Si) on Si₀.₅Ge₀.₅(001)-2×1, strained to the lattice of Si (−2.0%)", "sort": "decomposition of an adsorbed fragment", "process": "epitaxy on Si₀.₅Ge₀.₅ from the vapour, or its doping, pretreatment or contamination", "equation": "SiHCl* → SiCl* + H*", "surface": "Si₀.₅Ge₀.₅(001)-2×1, strained to the lattice of Si (−2.0%): rows of dimers, eight to a cell. It is clean but for the reacting site. The site is neighbouring atoms of two dimers in one row (Si and Si), which the group bridges. In the equation, * marks a group on the surface.", "series": [{"series": "decomposition of an adsorbed fragment, as the reaction changes (crystal: Si₀.₅Ge₀.₅; face: (001)-2×1; cover of the other sites: none; strain: that of growth on Si; bridging neighbouring atoms of two dimers in one row (Si and Si))", "what_changes": "the reaction", "here": "SiHCl* → SiCl* + H*"}, {"series": "decomposition of an adsorbed fragment, as the crystal changes (reaction: SiHCl* → SiCl* + H*; face: (001)-2×1; cover of the other sites: none; strain: that of growth on Si; bridging neighbouring atoms of two dimers in one row (Si and Si))", "what_changes": "the crystal", "here": "Si₀.₅Ge₀.₅"}, {"series": "decomposition of an adsorbed fragment, as the site changes (reaction: SiHCl* → SiCl* + H*; crystal: Si₀.₅Ge₀.₅; face: (001)-2×1; cover of the other sites: none; strain: that of growth on Si)", "what_changes": "the site", "here": "bridging neighbouring atoms of two dimers in one row (Si and Si)"}], "method": {"slab": "The slab has 7 atomic layers, and was built, before its strain, at the weighted mean of the r²SCAN+rVV10 lattice constants of Si and Ge. Its atoms are in one fixed random arrangement, apart from the site's, and other arrangements would give other values. Its lowest two layers are held, as is the underside's ending of H. The top's reconstruction and cover were chosen, and weren't tested against others. For this record DFT relaxed all but the 64 held atoms of the slab's 147 (Ge₅₆Si₅₇H₃₃Cl), in a periodic cell of 15.37 by 15.37 Å at 90° (2.36 nm²) that is 25 Å high.", "dft": "Plane-wave PAW DFT in our DFT code, with a cutoff of 510 eV (around which the plane waves fade out), the single k-point (0.25, 0.25), Gaussian smearing of 0.02 eV and a dipole correction. Structures were converged on r²SCAN+rVV10's own forces, to 0.03 eV/Å unless a doubt says otherwise, by our optimiser, in which a learned potential only chooses the next point. Each energy is then a single point with a search for lower electronic states, magnetic ones included. The values in HSE06-D3(BJ), rev-vdW-DF2 and RPBE are such single points on r²SCAN+rVV10's structures, and not those methods' own minima or saddles. RPBE has no dispersion term, so can put a state that dispersion binds, as it does a large adsorbed molecule, far too high.", "search": "Paths were searched with the potential PET-MAD (PET-MAD-S 1.6, learned from r²SCAN without spin), with D3(BJ) added. From 4 choices of reacting atoms it relaxed 98 poses with the bonds half made, tried to climb from 5 of them to saddles, and drove the bonds from 10 other starts, and found 10 paths, repeats included. The choices were of these sorts: the group's H moves to a surface Ge atom that is bonded to its site; the group's H moves to a surface Ge atom that is three or more bonds from its site; the group's H moves to a surface Si atom that is three or more bonds from its site. 3 of the lowest paths were then tried in DFT. The record gives one that runs downhill from the gas if there is one, and otherwise the lowest, preferring those without side reactions. Each saddle has a negative curvature in DFT, and was followed down on both sides. A lower path, or another reaction altogether, may exist.", "zero_point_terms": "They are harmonic, from the vibrations of 8 atoms at and around the reacting bonds, with all the others held. Each is for r²SCAN+rVV10's own states, and needn't suit a method whose value is between others.", "warnings": "The optimiser's points go through the program's interface for dynamics, which can warn of a trajectory's energy whenever the search jumps to an unrelated structure. A real change of electronic state at a given structure shows against its single point, and is then listed as a doubt."}, "known_errors": ["This sort of step missed our check against measurements. Against a barrier that we estimated from the measured lifetime of SiH₃ on Si(001) and an assumed prefactor, with zero-point terms added and the lowest of our mechanisms, r²SCAN+rVV10 was 0.34 eV too low (36% of its size). On the same structures the error was 0.34 eV (37%) in HSE06-D3(BJ), 0.53 eV (56%) in rev-vdW-DF2, 0.40 eV (43%) in RPBE.", "In 94 random steps of this kind, a second search with two to four times the tries found a path more than 0.1 eV lower, or one with no barrier, in 6, where barriers averaged 1.0 eV. Six slower ones hadn't ended, and neither search can find a mechanism that wasn't among its routes.", "On our structures, mostly of non-metals, VASP's single points repeated 133 of r²SCAN+rVV10's barriers to 0.008 eV on average (1% of their mean size), and 159 reaction energies to 0.012 eV (1%). A finer k-mesh moved such values by under 0.01 eV on average (under 1%), and by 0.17 eV at most.", "Energies are electronic ones, extrapolated to no smearing, with no zero-point, thermal or entropy terms and no spin–orbit coupling. They hold for this slab and coverage, and the slab's size wasn't varied for this case."], "doubts": ["Some of these results are doubtful; see the notes after them."], "reacting_bonds": {"site_and_mechanism": "the group's H moves to a surface Ge atom that is bonded to its site", "bonds_to_form": ["H147–Ge12"], "bonds_to_break": ["Si145–H147"]}, "outcome": "One saddle was found on the path.", "values": [{"quantity": "barrier", "definition": "The energy of the saddle less that of the surface before the step.", "eV": {"r²SCAN+rVV10": 0.98, "HSE06-D3(BJ)": 1.08, "rev-vdW-DF2": 0.94, "RPBE": 0.87}, "agreement": "The slab's 3 methods with dispersion span 0.14 eV, or 14% of r²SCAN+rVV10's value.", "zero_point_term_to_add_eV": {"r²SCAN+rVV10": -0.09}}, {"quantity": "reverse barrier", "definition": "The energy of the saddle less that of the path's end.", "eV": {"r²SCAN+rVV10": 0.74, "HSE06-D3(BJ)": 0.75, "rev-vdW-DF2": 0.66, "RPBE": 0.67}, "agreement": "The slab's 3 methods with dispersion span 0.09 eV, or 12% of r²SCAN+rVV10's value.", "zero_point_term_to_add_eV": {"r²SCAN+rVV10": -0.06}}, {"quantity": "reaction energy", "definition": "The energy of the path's end less that of the surface before the step. It's negative where the step releases energy. The product is the minimum in which this path ends, and may not be the lowest.", "eV": {"r²SCAN+rVV10": 0.24, "HSE06-D3(BJ)": 0.33, "rev-vdW-DF2": 0.28, "RPBE": 0.2}, "agreement": "The slab's 3 methods with dispersion agree on the sign, and span 0.09 eV, or 38% of r²SCAN+rVV10's value. RPBE, without dispersion, has the same sign as r²SCAN+rVV10.", "zero_point_term_to_add_eV": {"r²SCAN+rVV10": -0.03}}, {"quantity": "reaction energy to the lowest product found", "definition": "The same equation's energy, to the lowest product of a separate search over sites and conformers, which a learned potential proposed and DFT relaxed. No path to that product was calculated. This case's series take this value. Its route or site, before it relaxed: the group's H moves to a surface Ge atom that is bonded to its site. In it Ge12 is bonded to H147, Ge28, Ge24 and Si11; Si145 is bonded to Cl146, Si11, Si15 and Si27; H147 is bonded to Ge12.", "eV": {"r²SCAN+rVV10": -0.13, "HSE06-D3(BJ)": -0.06, "rev-vdW-DF2": 0.0, "RPBE": 0.08}, "agreement": "The slab's 3 methods with dispersion span 0.13 eV, or 100% of r²SCAN+rVV10's value. RPBE, without dispersion, has the opposite sign to r²SCAN+rVV10."}], "rate_constants": {"about": "log₁₀ of rates in s⁻¹ over one saddle at one site, by harmonic transition-state theory. Each takes its method's energies, and r²SCAN+rVV10's quantum vibrations of the atoms that the zero-point terms cover, with those under 50 cm⁻¹ raised to that. The spread is that of the methods with dispersion. It isn't the whole error, since tunnelling, other paths, anharmonic motion and the other atoms' entropy are left out. None is given where a barrier is too low for the theory, or from a molecule that the method binds by under 3kT. They haven't been checked against measurements, and aren't rates of growth or etching.", "tables": [{"of": "From the surface before the step over the saddle.", "rates": [{"celsius": 400, "log10_per_second": {"r²SCAN+rVV10": 6.4, "HSE06-D3(BJ)": 5.6, "rev-vdW-DF2": 6.6, "RPBE": 7.2}, "spread_in_decades": 1.0}, {"celsius": 600, "log10_per_second": {"r²SCAN+rVV10": 7.9, "HSE06-D3(BJ)": 7.4, "rev-vdW-DF2": 8.2, "RPBE": 8.6}, "spread_in_decades": 0.8}, {"celsius": 800, "log10_per_second": {"r²SCAN+rVV10": 9.0, "HSE06-D3(BJ)": 8.5, "rev-vdW-DF2": 9.1, "RPBE": 9.5}, "spread_in_decades": 0.6}, {"celsius": 1000, "log10_per_second": {"r²SCAN+rVV10": 9.7, "HSE06-D3(BJ)": 9.3, "rev-vdW-DF2": 9.8, "RPBE": 10.1}, "spread_in_decades": 0.5}]}, {"of": "Backwards from the path's end over the saddle.", "rates": [{"celsius": 400, "log10_per_second": {"r²SCAN+rVV10": 7.9, "HSE06-D3(BJ)": 7.7, "rev-vdW-DF2": 8.4, "RPBE": 8.4}, "spread_in_decades": 0.7}, {"celsius": 600, "log10_per_second": {"r²SCAN+rVV10": 9.1, "HSE06-D3(BJ)": 9.0, "rev-vdW-DF2": 9.5, "RPBE": 9.4}, "spread_in_decades": 0.5}, {"celsius": 800, "log10_per_second": {"r²SCAN+rVV10": 9.8, "HSE06-D3(BJ)": 9.7, "rev-vdW-DF2": 10.2, "RPBE": 10.1}, "spread_in_decades": 0.5}, {"celsius": 1000, "log10_per_second": {"r²SCAN+rVV10": 10.3, "HSE06-D3(BJ)": 10.3, "rev-vdW-DF2": 10.6, "RPBE": 10.6}, "spread_in_decades": 0.3}]}]}, "notes": ["Some of this surface's bare mixed dimers have Si up, as a row's tilts were started alternating. ", "HSE06-D3(BJ)'s values are less sure, since the program warned of the surface before the step, the path's start, the saddle and the path's end (dispersion reference change)."], "states": {"about": "All of these are r²SCAN+rVV10's, unless a key names another method. An atom's number is its place in the cell, and a bonded neighbour is any atom within about 1.3 times the sum of the covalent radii, which at a saddle can be a mere contact. Energies count from the surface before the step, with any arriving gas far away. An imaginary wavenumber is from DFT's curvature along a direction that the optimiser's model gave, so its size is a lower limit. Stiff vibrations are the harmonic ones above 1300 cm⁻¹, of the atoms around the reacting bonds alone. Bader's charges are left out where their basins were doubtful, and on a slab with covalent bonds between like atoms, where their signs can mislead. Löwdin's are on another scale, and are too positive by the electrons that their orbitals miss, as their mean shows. A slab's gap and edges are those of the whole thin slab at its k-points, surface states and underside included, so they aren't the material's own. Those points omit Γ, so they can overstate even the slab's gap, and serve only to compare states. The dipole is the whole cell's, and is positive where its positive end is on top.", "in_order": [{"state": "the surface before the step", "is": "a minimum", "energy_eV": 0.0, "lengths_Å": {"H147–Ge12": 4.55, "Si145–H147": 1.49}, "stiff_vibrations_per_cm": [2170], "bonded_neighbours_Å": {"Ge12": "Ge24 2.38, Ge28 2.39, Si11 2.42", "Si145": "H147 1.49, Cl146 2.08, Si15 2.39, Si11 2.41", "H147": "Si145 1.49"}, "loewdin_charges_e": {"Ge12": 0.18, "Si145": 0.55, "H147": -0.06, "mean of all atoms": 0.04}, "gap_eV": {"r²SCAN+rVV10": 0.78, "HSE06-D3(BJ)": 1.16}, "band_edges_from_the_vacuum_eV": {"r²SCAN+rVV10": {"highest_filled": -5.23, "lowest_empty": -4.45}, "HSE06-D3(BJ)": {"highest_filled": -5.38, "lowest_empty": -4.21}}, "dipole_e_Å": -0.21}, {"state": "the path's start", "is": "a minimum", "energy_eV": 0.0, "lengths_Å": {"H147–Ge12": 4.55, "Si145–H147": 1.49}, "stiff_vibrations_per_cm": [2170], "bonded_neighbours_Å": {"Ge12": "Ge24 2.38, Ge28 2.39, Si11 2.42", "Si145": "H147 1.49, Cl146 2.08, Si15 2.39, Si11 2.41", "H147": "Si145 1.49"}, "loewdin_charges_e": {"Ge12": 0.18, "Si145": 0.55, "H147": -0.06, "mean of all atoms": 0.04}, "gap_eV": {"r²SCAN+rVV10": 0.78, "HSE06-D3(BJ)": 1.16}, "dipole_e_Å": -0.21}, {"state": "the saddle", "is": "a saddle", "energy_eV": 0.98, "lengths_Å": {"H147–Ge12": 1.71, "Si145–H147": 1.99}, "angles_deg": {"Si145–H147–Ge12": 107}, "imaginary_wavenumber_per_cm": 539, "stiff_vibrations_per_cm": [1366], "bonded_neighbours_Å": {"Ge12": "H147 1.71, Ge28 2.43, Ge24 2.52, Si11 2.43, Si145 2.99", "Si145": "Cl146 2.06, Si11 2.33, Si15 2.44, Ge12 2.99", "H147": "Ge12 1.71"}, "loewdin_charges_e": {"Ge12": 0.11, "Si145": 0.56, "H147": -0.06, "mean of all atoms": 0.04}, "gap_eV": {"r²SCAN+rVV10": 0.75, "HSE06-D3(BJ)": 1.11}, "dipole_e_Å": -0.22}, {"state": "the path's end", "is": "a minimum", "energy_eV": 0.24, "lengths_Å": {"H147–Ge12": 1.54, "Si145–H147": 3.78}, "stiff_vibrations_per_cm": [2054], "bonded_neighbours_Å": {"Ge12": "H147 1.54, Ge28 2.42, Ge24 2.43, Si11 2.46", "Si145": "Cl146 2.06, Si15 2.31, Si11 2.35", "H147": "Ge12 1.54"}, "loewdin_charges_e": {"Ge12": 0.09, "Si145": 0.51, "H147": -0.01, "mean of all atoms": 0.04}, "gap_eV": {"r²SCAN+rVV10": 0.72, "HSE06-D3(BJ)": 1.07}, "dipole_e_Å": -0.2}]}, "structures": {"about": "Positions in Å of the reacting groups and the atoms that hold them, with the vacuum along +z. The slab is periodic in its plane, so two bonded atoms may be printed a cell apart. The minima and saddles are r²SCAN+rVV10's.", "the path's start": "Si11 8.40 7.97 15.30; Ge12 10.76 7.71 14.86; Si15 8.49 11.34 15.27; Ge24 11.52 5.55 14.20; Ge28 11.49 9.77 13.90; Si145 7.81 9.70 16.88; Cl146 5.77 9.50 17.21; H147 8.43 9.67 18.23", "the saddle": "Si11 8.28 7.84 15.10; Ge12 10.71 7.91 15.18; Si15 8.71 11.30 15.23; Ge24 11.44 5.68 14.27; Ge28 11.46 9.81 13.88; Si145 8.68 9.41 16.78; Cl146 8.54 9.27 18.82; H147 10.54 8.71 16.68", "the path's end": "Si11 8.49 7.95 15.23; Ge12 10.95 7.78 15.28; Si15 8.48 11.43 15.15; Ge24 11.44 5.68 14.17; Ge28 11.48 9.76 14.00; Si145 8.12 9.75 16.70; Cl146 8.73 9.75 18.66; H147 11.41 7.89 16.75"}, "notes_on_the_results": {"doubts": ["The search met a form of the surface 0.16 eV below the one that it began from, and energies count from the lower. A state that doesn't share that form may be too high by about as much.", "The program warned of the lowest product in HSE06-D3(BJ) (dispersion reference change)."]}, "run_times": ["relaxations with the learned potential PET-MAD and D3(BJ) (147 atoms): 61 s on 8 vCPUs (AMD EPYC).", "r²SCAN+rVV10 relaxation in our DFT code, with the learned potential PET-MAD choosing the steps, 15 runs (147 to 149 atoms): 74 to 1,373 s each on 16 vCPUs (AMD EPYC, Intel Xeon).", "r²SCAN+rVV10 single point in our DFT code, with a search for lower electronic states, 15 runs (147 atoms): 289 to 1,452 s each on 16 vCPUs (AMD EPYC, AMD EPYC 9755, Intel Xeon, Intel Xeon 6975P-C).", "search for the step's paths with the learned potential PET-MAD and D3(BJ) (147 atoms): 3,627 s on 16 vCPUs (AMD EPYC).", "r²SCAN+rVV10 search for saddles and their ends in our DFT code, with the learned potential PET-MAD choosing the steps (147 atoms): 1,113 s on 16 vCPUs (AMD EPYC).", "rev-vdW-DF2 single point in our DFT code, with a search for lower electronic states, 2 runs (147 atoms): 197 to 485 s each on 16 vCPUs (AMD EPYC 9755, Intel Xeon Platinum 8375C).", "RPBE single point in our DFT code, with a search for lower electronic states, 2 runs (147 atoms): 160 to 702 s each on 16 vCPUs (AMD EPYC 9755, Intel Xeon).", "HSE06-D3(BJ) single point in our DFT code, with a search for lower electronic states, 2 runs (147 atoms): 31 to 33 s each on one H100.", "rev-vdW-DF2 single points on 3 structures in our DFT code, with a search for lower electronic states (147 atoms): 812 s on 16 vCPUs (Intel Xeon).", "RPBE single points on 3 structures in our DFT code, with a search for lower electronic states (147 atoms): 742 s on 16 vCPUs (AMD EPYC 9755).", "HSE06-D3(BJ) single points on 3 structures in our DFT code, with a search for lower electronic states (147 atoms): 84 s on one H100.", "r²SCAN+rVV10 force constants by finite differences in our DFT code, 4 runs (147 atoms): 900 to 11,442 s each on 16 vCPUs (AMD EPYC, Intel Xeon, Intel Xeon 6975P-C).", "search for the lowest product with the learned potential PET-MAD and D3(BJ) (147 atoms): 498 s on 16 vCPUs (AMD EPYC)."]}